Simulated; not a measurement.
{"subject": "Segregation of Al in place of Si to the coincidence interface of tetragonal WSi2(110) with Ta-terminated WC-type TaN(0001)", "series": ["Guests in place of Si at the coincidence interface of tetragonal WSi2(110) with Ta-terminated WC-type TaN(0001), in which the guest changes", "Al in place of Si at the interfaces of WSi2 (C11b), in which the other material or the faces that meet changes"], "method": "Plane-wave PAW r²SCAN, at a cutoff of 510 eV, with no spin–orbit coupling, zero-point energy or entropy. The periodic cell has 135 sites and one guest for every 0.71 nm² of the interface, 9.0 Å from its images. Its size is fixed, and its second interface, whose atoms are held, is 13.7 Å away across the WSi2. The learned potential PET-MAD proposed forms at the interface from 80 starts. r²SCAN relaxed 9 of those forms, mostly the likeliest to be lowest. The perfect crystal, in a cell of 81 sites, was searched likewise. Throughout, the perfect crystal included, the guest replaces one Si atom. It may prefer another sort of site, which isn't compared here. A guest beside a vacancy wasn't tried, and a large one may lie lower there. Nor was it tried on the sites of the TaN or inside that, where it may lie lower. Relaxations ran to 0.015 eV/Å, looser than the program's default, on 6 k-points with a Gaussian smearing of 0.25 eV. Each energy is a single point on 34 k-points, at a smearing of 0.15 eV, with a search for lower electronic states, extrapolated to no smearing. In those the program solves a few k-points and interpolates to the rest, which isn't its default, and the search's trials take a coarser mesh. The other cells' meshes are about as dense. The other methods are such single points on r²SCAN's lowest structures, scaled to their own volume of WSi2: PBEsol (480 eV, lengths × 0.9988) and RPBE (480 eV, lengths × 1.011). Neighbours are an element's atoms up to 1.25 times as far as its nearest. A Bader charge is left out where the program warned that the basins are ill-defined. A segregation energy is a form's energy less that of the guest's lowest form in the perfect crystal, so a negative one means that the interface binds it. The perfect crystal's lowest form was also relaxed in r²SCAN in a cell of 432 sites. That changes its lowest energy by -0.07 eV in r²SCAN, -0.06 eV in PBEsol and -0.06 eV in RPBE, and the segregation energies count from there. Whether the guest would dissolve or precipitate isn't tested.", "known_errors": "In our tests on 6 cases at interfaces, twice the area moved the lowest segregation energy by 0.04 eV on average (8% of the mean size, and at most 0.11 eV), and the change in the work of separation by 0.07 eV on average (8% of the mean size, and at most 0.18 eV). Harder searches on other potentials found a form over 0.05 eV lower, in the bulk or at the interface, in none of 20 random cases, and on the faces in 4 of 20. None of those tests had a compound wire or SiO2. In MoSi2 and WSi2 a defect's energy can converge slowly with the cell's size. So a weak binding's sign may differ at a lower coverage. ", "lab_check": "Too few measurements could be compared to pass or fail our segregation energies at interfaces. Against the only one, a loosely measured enthalpy at Al's interface with Al₂O₃, r²SCAN bound the guest too weakly, by 57% of the measured size.", "clean_interface": {"method": "r²SCAN", "surface_cells_of_wire_and_partner": [4, 9], "angle_between_their_shortest_lattice_vectors_deg": 0.2, "wire_strain_percent": 0, "partner_principal_strains_percent": [3.1, 2.3], "wire_thickness_A": 13.7, "partner_thickness_A": 11.0, "wire_atoms_in_a_full_layer": 12, "wire_atoms_added_at_the_interface": 0, "wires_outer_layers": [{"atoms": 12, "spacing_from_the_partners_first_layer_A": 2.37}], "pairs_across_the_interface": {"Si-N": {"shortest_A": 3.71}, "Si-Ta": {"shortest_A": 2.53, "within_3.37_A": {"pairs_per_nm2": 26.8, "mean_A": 2.85}}, "W-N": {"shortest_A": 3.86}, "W-Ta": {"shortest_A": 2.58, "within_3.98_A": {"pairs_per_nm2": 24.0, "mean_A": 3.27}}}, "work_of_separation_J_m2": 4.76, "work_of_parting_one_layer_within_the_wire_J_m2": 4.04, "found_by": "learned potentials' searches over translations and the number of the wire's formula units, with the lowest forms relaxed in r²SCAN. The orientation and termination were chosen, and the interface was kept sharp."}, "in_the_perfect_crystal": [{"form": "in place of Si", "r²SCAN": {"site_without_the_guest": {"neighbours": "9 Si at a mean 2.88 Å and 5 W at a mean 2.61 Å", "Voronoi_volume_A3": 13.4}, "guest_to_neighbours_A": {"Si": [2.57, 2.61, 2.61, 2.61, 2.61, 3.19, 3.19, 3.19, 3.19], "W": [2.63, 2.66, 2.66, 2.66, 2.66]}, "guest_Voronoi_volume_A3": 13.6, "largest_move_of_the_host_A": 0.04, "guest_Bader_charge_e": 2.07}}], "at_the_interface": [{"form": "in place of Si, 1.1 Å from the plane (the roomiest site)", "such_places_per_nm2": 1.41, "r²SCAN": {"site_without_the_guest": {"neighbours": "4 Si at a mean 2.64 Å, 4 W at a mean 2.67 Å and 2 Ta at a mean 2.77 Å", "Voronoi_volume_A3": 14.6}, "guest_to_neighbours_A": {"Si": [2.53, 2.65, 2.65, 2.66], "W": [2.64, 2.69, 2.72, 2.75], "Ta": [2.71, 2.9, 3.33]}, "guest_Voronoi_volume_A3": 14.8, "largest_move_of_the_host_A": 0.06, "guest_Bader_charge_e": 1.89, "segregation_energy_eV": -0.19}}, {"form": "in place of Si, 1.0 Å from the plane", "such_places_per_nm2": 1.41, "r²SCAN": {"site_without_the_guest": {"neighbours": "4 Si at a mean 2.63 Å, 4 W at a mean 2.70 Å and 3 Ta at a mean 2.85 Å", "Voronoi_volume_A3": 14.4}, "guest_to_neighbours_A": {"Si": [2.51, 2.54, 2.65, 2.73], "W": [2.66, 2.68, 2.76, 2.78], "Ta": [2.76, 2.79, 3.15]}, "guest_Voronoi_volume_A3": 14.6, "largest_move_of_the_host_A": 0.05, "segregation_energy_eV": -0.18}}, {"form": "in place of Si, 1.1 Å from the plane", "such_places_per_nm2": 1.41, "r²SCAN": {"site_without_the_guest": {"neighbours": "4 Si at a mean 2.63 Å, 4 W at a mean 2.64 Å and 2 Ta at a mean 2.75 Å", "Voronoi_volume_A3": 14.3}, "guest_to_neighbours_A": {"Si": [2.49, 2.62, 2.64, 2.71], "W": [2.64, 2.67, 2.71, 2.76], "Ta": [2.69, 2.9, 3.36]}, "guest_Voronoi_volume_A3": 14.6, "largest_move_of_the_host_A": 0.11, "guest_Bader_charge_e": 1.86, "segregation_energy_eV": -0.15}}, {"form": "in place of Si, 1.1 Å from the plane", "such_places_per_nm2": 1.41, "r²SCAN": {"site_without_the_guest": {"neighbours": "4 W at a mean 2.62 Å, 4 Si at a mean 2.64 Å and 2 Ta at a mean 2.77 Å", "Voronoi_volume_A3": 14.3}, "guest_to_neighbours_A": {"Si": [2.6, 2.63, 2.64, 2.65, 3.21], "W": [2.6, 2.66, 2.69, 2.75], "Ta": [2.7, 2.9, 3.34]}, "guest_Voronoi_volume_A3": 14.7, "largest_move_of_the_host_A": 0.1, "guest_Bader_charge_e": 1.83, "segregation_energy_eV": -0.08}}, {"form": "in place of Si, 1.1 Å from the plane", "such_places_per_nm2": 1.41, "r²SCAN": {"site_without_the_guest": {"neighbours": "4 W at a mean 2.61 Å, 4 Si at a mean 2.69 Å and 3 Ta at a mean 2.91 Å", "Voronoi_volume_A3": 14.4}, "guest_to_neighbours_A": {"Si": [2.57, 2.67, 2.67, 2.75, 3.19], "W": [2.61, 2.66, 2.66, 2.71], "Ta": [2.71, 2.88, 3.25]}, "guest_Voronoi_volume_A3": 14.7, "largest_move_of_the_host_A": 0.11, "guest_Bader_charge_e": 1.8, "segregation_energy_eV": -0.04}}, {"form": "in place of Si, 3.5 Å from the plane", "such_places_per_nm2": 1.41, "r²SCAN": {"site_without_the_guest": {"neighbours": "5 W at a mean 2.61 Å and 8 Si at a mean 2.84 Å", "Voronoi_volume_A3": 13.5}, "guest_to_neighbours_A": {"Si": [2.6, 2.6, 2.62, 2.62, 2.66, 3.02, 3.21, 3.22], "W": [2.62, 2.65, 2.67, 2.67, 2.68]}, "guest_Voronoi_volume_A3": 13.7, "largest_move_of_the_host_A": 0.05, "guest_Bader_charge_e": 2.07, "segregation_energy_eV": 0.05}}, {"form": "in place of Si, 3.5 Å from the plane (the tightest site)", "such_places_per_nm2": 1.41, "r²SCAN": {"site_without_the_guest": {"neighbours": "5 Si at a mean 2.58 Å and 5 W at a mean 2.60 Å", "Voronoi_volume_A3": 13.1}, "guest_to_neighbours_A": {"Si": [2.48, 2.54, 2.57, 2.61, 2.63], "W": [2.61, 2.64, 2.65, 2.67, 2.67]}, "guest_Voronoi_volume_A3": 13.3, "largest_move_of_the_host_A": 0.04, "guest_Bader_charge_e": 2.11, "segregation_energy_eV": 0.12}}], "lowest_form": {"segregation_energy_eV": {"r²SCAN": -0.19, "PBEsol": -0.17, "RPBE": -0.16}, "agreement": "The methods agree on the sign. In r²SCAN, PBEsol and RPBE the interface binds the guest. They span 0.03 eV, or 16% of the largest."}, "cohesion": {"method": "The cell is parted between its two materials by 13 Å of vacuum, with a dipole correction, and relaxed. The change in the work of separation is the guest's energy on the faces less that in its lowest form at the interface (Rice and Wang's measure), so a positive one strengthens it and a negative one embrittles it. This is ideal brittle parting, with no plasticity, and it matters only as far as the guest gathers there. r²SCAN relaxed 3 of the potential's forms on the faces. The two materials stay joined at the cell's second interface.", "lab_check": "This sort missed its lab check, of the sign of a guest's effect on adhesion. With the guest in the lowest form that counted on either face, r²SCAN (in some cases r²SCAN+rVV10) had the right sign in 12 of 13 cases where it lowers a measured adhesion, and in 6 of 11 where it raises one (3 of 11 before we found values on oxides' faces unsound, and stopped counting them). With the guest kept on the wire's face those were 9 of 13 and 9 of 11. Most of the measurements are loose, and a bare face can be far more reactive than a real one.", "doubts": ["Some of these results are doubtful; see the notes after them."], "with_the_guest_on_the_face_of_the_wire": {"form": "in place of Si, in the outermost plane of the face of WSi2", "r²SCAN": {"site_without_the_guest": {"neighbours": "4 Si at a mean 2.62 Å and 4 W at a mean 2.62 Å"}, "guest_to_neighbours_A": {"Si": [2.52, 2.63, 2.63, 2.73], "W": [2.68, 2.69, 2.7, 2.8]}, "largest_move_of_the_host_A": 0.07, "guest_Bader_charge_e": 1.89, "change_in_work_function_eV": -0.02, "segregation_energy_eV": -0.1}, "change_in_work_of_separation_eV_per_guest": {"r²SCAN": 0.09, "PBEsol": 0.04, "RPBE": 0.06}, "at_this_coverage": {"r²SCAN": {"J_m2": 0.02, "percent_of_the_clean_work": 0.4}}, "agreement": "In r²SCAN and RPBE it raises the work of separation of the interface. In PBEsol the value is within 0.05 eV of zero. They span 0.05 eV, or 56% of the largest."}, "with_the_guest_on_the_face_of_the_other_material": {"form": "2.0 Å beyond the outermost plane of the face of TaN, with one Si site left empty on the other face", "r²SCAN": {"site_without_the_guest": {"neighbours": "4 Si at a mean 2.62 Å and 4 W at a mean 2.62 Å"}, "guest_to_neighbours_A": {"Ta": [2.69, 2.69, 2.69]}, "largest_move_of_the_host_A": 0.07, "guest_Bader_charge_e": -0.21, "change_in_work_function_eV": -0.44, "segregation_energy_eV": 0.76}, "change_in_work_of_separation_eV_per_guest": {"r²SCAN": 0.96, "PBEsol": 1.24, "RPBE": 0.86}, "at_this_coverage": {"r²SCAN": {"J_m2": 0.22, "percent_of_the_clean_work": 4.6}}, "agreement": "The methods agree on the sign. In r²SCAN, PBEsol and RPBE it raises the work of this parting, which isn't the easiest. They span 0.38 eV, or 31% of the largest."}, "notes_on_the_results": {"doubts": ["In r²SCAN, on the faces, the cell without the guest is magnetic, which may be an artefact.", "The clean WSi2 parts more easily within itself, so this isn't where the joint would break, and its own atoms may also gain by staying on the other face."]}}, "structure": {"about": "The lowest form at the interface, relaxed in r²SCAN, in Å, from the guest outwards. The interface is normal to z.", "cell": [[9.029, 0.0, 0.0], [4.46, 7.851, 0.0], [-0.123, 0.212, 24.719]], "atoms": "Al 0.00 0.00 0.00; Si 2.23 -1.21 0.13; W 0.00 -2.64 -0.11; Si -2.30 -1.27 -0.34; Si -0.11 2.65 -0.03; Si 1.10 0.72 -2.32; W -2.33 1.33 -0.12; Ta -0.88 1.13 2.30; W 2.26 1.51 -0.14; W -1.16 -0.61 -2.42; Ta 0.65 -1.57 2.35; Si 1.10 -1.89 -2.34; Si -1.18 2.00 -2.36; Ta 2.14 0.91 2.38; Ta -2.28 -1.49 2.18; N -0.85 -0.68 3.74; W 3.35 -0.60 -2.38; Si -1.14 -3.23 -2.37; Si -3.44 0.70 -2.37; W 1.05 3.34 -2.40; N 0.65 1.93 3.74; Ta 0.72 3.67 2.26; Si -2.31 -3.78 -0.03; N 2.17 -0.74 3.81; Si 4.47 -0.04 -0.02; Si 2.27 -3.85 -0.34; Si 3.33 2.02 -2.36; Si -3.44 -1.92 -2.43; Si -0.04 0.06 -4.66; N -2.37 1.93 3.69; Ta -2.41 3.70 2.17; N 0.67 -3.31 3.70; W -4.56 -2.59 -0.14; Si 4.55 2.66 -0.04; Si 2.23 -1.24 -4.64; W -0.02 -2.56 -4.65; Ta -0.85 1.06 5.15; W 2.21 1.37 -4.65; Si -2.28 -1.25 -4.66; Si -0.05 2.68 -4.64; W -2.31 1.37 -4.66; N -3.84 -0.66 3.72; Ta 0.67 -1.57 5.17; N -2.31 -3.30 3.71; N 3.63 1.93 3.74; Ta 3.55 3.67 2.24; Ta 5.10 1.09 2.26; Ta 2.15 1.05 5.17; Ta -2.34 -1.55 5.12; Ta -5.31 -1.54 2.32; Ta 0.63 3.67 5.12; Si 4.46 0.05 -4.64; Si 2.23 -3.88 -4.67; Si -2.28 -3.88 -4.65; Ta -3.87 1.06 5.14; N -0.84 -0.70 6.58; Ta -2.38 3.67 5.11; N 0.65 1.92 6.57; W 5.58 3.32 -2.42; Si -5.65 -3.20 -2.44; N 2.16 -0.70 6.60; Si 4.46 2.68 -4.67; W -4.54 -2.56 -4.68; W -1.17 -0.59 -6.93; Si 1.09 0.72 -6.93; N -2.37 1.92 6.56; Si 1.09 -1.91 -6.91; N -5.33 -3.30 3.69; Ta 3.64 3.67 5.13; Si -1.18 2.02 -6.92; N 0.68 -3.31 6.57; Ta -5.35 -1.57 5.15; N -3.84 -0.69 6.57; N -2.32 -3.30 6.56; Si -1.14 -3.21 -6.91; W 3.35 -0.60 -6.91; Si -3.42 0.72 -6.92; W 1.06 3.33 -6.93; N 3.66 1.92 6.59; Si 3.32 2.02 -6.93; Si -3.42 -1.91 -6.94; Ta -0.85 1.05 8.00; Ta 0.67 -1.57 8.04; Ta 2.16 1.05 8.02; Ta -2.34 -1.57 8.00; Ta 0.63 3.67 7.97; Ta -3.85 1.05 8.02; N -5.34 -3.31 6.55; Ta -2.38 3.67 7.97; Si -0.05 0.06 -9.21; Si 2.24 -1.24 -9.15; W 5.58 3.33 -6.94; Si -5.65 -3.21 -6.94; N -0.85 -0.69 9.46; W -0.04 -2.56 -9.18; Ta 3.64 3.67 8.01; W 2.21 1.36 -9.19; Si -2.30 -1.25 -9.21; W -2.30 1.38 -9.19; Si -0.05 2.68 -9.24; N 0.65 1.93 9.41; N 2.18 -0.69 9.45; Ta -5.35 -1.56 7.99; N -2.35 1.91 9.41; N 0.68 -3.33 9.45; Si 4.45 0.05 -9.15; N -3.82 -0.70 9.42; N -2.33 -3.33 9.41; Si 2.25 -3.87 -9.22; Si -2.27 -3.87 -9.22; N 3.67 1.93 9.43; Si 4.45 2.68 -9.21; W -4.53 -2.56 -9.21; Ta -0.80 1.02 10.86; Ta 0.68 -1.61 10.96; Ta 2.19 1.13 10.88; Ta -2.32 -1.62 10.88; N -5.38 -3.29 9.34; Ta 0.51 3.74 10.76; Si 1.14 -1.91 -11.25; W -1.21 -0.57 -11.45; Si 1.05 0.66 -11.53; Ta -2.39 3.64 10.80; Ta -3.81 1.05 10.95; Si -3.47 0.69 -11.25; Si -1.22 2.08 -11.59; W 3.31 -0.61 -11.43; W 1.18 3.27 -11.44; Si -1.11 -3.12 -11.54; Ta 3.60 3.59 10.91; Ta -5.32 -1.54 10.82; Si 3.38 1.94 -11.55; Si -3.51 -1.88 -11.56; W 5.56 3.36 -11.46; Si -5.61 -3.24 -11.70"}, "run_times": ["relaxations with the learned potential PET-MAD, which propose the guest's sites, 3 runs (81 to 135 atoms): 35 to 384 s each on 16 vCPUs (AMD EPYC, Intel Xeon).", "r²SCAN relaxation, 15 runs (81 to 135 atoms): 41 to 1,562 s each on 8 vCPUs (AMD EPYC, Intel Xeon).", "r²SCAN single point, with a search for lower electronic states, in the DFT code, 4 runs (81 atoms): 146 to 464 s each on 8 vCPUs (AMD EPYC, Intel Xeon).", "PBEsol stresses of the perfect crystal, for its lattice, in the DFT code (3 atoms): 22 s on 16 vCPUs (AMD EPYC).", "PBEsol single point, with a search for lower electronic states, in the DFT code, 4 runs (81 atoms): 87 to 263 s each on 8 vCPUs (AMD EPYC, Intel Xeon).", "RPBE stresses of the perfect crystal, for its lattice, in the DFT code (3 atoms): 25 s on 16 vCPUs (AMD EPYC).", "RPBE single point, with a search for lower electronic states, in the DFT code, 4 runs (81 atoms): 88 to 451 s each on 8 vCPUs (AMD EPYC, Intel Xeon).", "r²SCAN single point, with a search for lower electronic states, in the DFT code, 8 runs (135 atoms): 579 to 2,110 s each on 16 vCPUs (AMD EPYC, AMD EPYC 9755, Intel Xeon).", "PBEsol single point, with a search for lower electronic states, in the DFT code, 5 runs (135 to 432 atoms): 21 to 67 s each on one H100.", "PBEsol single point, with a search for lower electronic states, in the DFT code, 2 runs (135 atoms): 25 to 65 s each on one H200.", "RPBE single point, with a search for lower electronic states, in the DFT code, 5 runs (135 to 432 atoms): 23 to 88 s each on one H100.", "RPBE single point, with a search for lower electronic states, in the DFT code, 2 runs (135 atoms): 36 to 62 s each on one H200.", "r²SCAN relaxation, in which at least one calculation stopped for want of memory, 4 runs: 509 to 1,453 s each on 8 vCPUs (AMD EPYC, Intel Xeon).", "r²SCAN relaxation (135 atoms): 15 s on one H200.", "r²SCAN relaxation, 4 runs (135 to 432 atoms): 17 to 23 s each on one H100.", "r²SCAN single point, with a search for lower electronic states, in the DFT code (135 atoms): 140 s on one H200.", "r²SCAN single point, with a search for lower electronic states, in the DFT code, 4 runs (135 to 432 atoms): 51 to 160 s each on one H100."]}